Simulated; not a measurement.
{"formula": "ScCo12B6", "space_group": "R-3m", "property": "relaxed structure and formation energy", "method": {"name": "r²SCAN", "program": "dft", "known_error": "On magnetic metals in our tests, it missed measured formation enthalpies by 0.08 eV per atom and volumes by 2% on average. Its competing phases and elements may have used any of our builds. Put on one zero, their energies agreed within 0.13 meV per atom in nine of ten, but about one magnetic run in fifty ended in another state."}, "notes": ["A learned potential took the relaxation's first steps, and DFT finished it. No distortion of lower symmetry was looked for, except any that an order of spins or orbitals brings, so the crystal may be unstable against one.", "The hull is built from a list of measured and predicted phases of these elements, in the same method. Most of those were relaxed by a learned potential and then loosely by DFT, which in a few left the potential's cell as it was.", "In our tests the cohesive energies of 22 transition metals missed by 0.4 eV per atom on average, and a compound carries its elements' errors in proportion.", "The states at the Fermi level are averaged over about 0.1 eV.", "A label such as Co1 counts that element's sites, in the structure's order.", "The formation energy is relative to hcp Sc (ferromagnetic in r²SCAN, unlike the real metal; the moments lower that metal by about 40 meV per Sc atom), ferromagnetic fcc Co (lower in r²SCAN than its usual form) and α-rhombohedral B.", "Our list of phases has no other structure of this formula, so none was compared.", "r²SCAN puts the magnetic metals Cr, Fe and Co too low in energy beside many of their compounds, so one that has been made can seem unstable, most of all where that element is among its competing phases. In our tests, the formation energies of CoSb, Co₂P, Zr₂Co, HfCo₂, FeGe, FeSi and Cr₃Si lay about 0.1 to 0.2 eV per atom above measured ones, but those of Pt's alloys with Cr or Fe (CrPt₃, FePt, FePt₃ and Fe₃Pt) lay about as far below.", "r²SCAN can give a metal moments that are too large, or that the real one lacks, and can choose the wrong order."], "caution": "Some of these results are doubtful; see the notes after them.", "values": {"formation_energy_eV_per_atom": -0.203, "energy_above_hull_meV_per_atom": 66, "cohesive_energy_eV_per_atom": 5.36, "band_gap_eV": 0.0, "states_at_fermi_level_per_eV_per_atom": 0.68, "unenhanced_sommerfeld_coefficient_mJ_per_K2_per_mol_of_atoms": 1.61, "density_g_per_cm3": 7.45, "volume_Å3_per_atom": 9.59, "magnetic_order": "ferromagnetic", "kind_of_order_is_decided_in_this_method": false, "net_moment_μB_per_formula_unit": 9.77, "dimensions_of_bonding": 3, "is_polar": false, "nearest_neighbours_Å": {"Co–B": 1.99, "Sc–B": 2.96}, "neighbours": {"Sc": "6 B at 2.96 Å and 18 Co (6 at 3.01 and 12 at 3.19 Å)", "Co1": "4 B (2 at 1.99 and 2 at 2.02 Å), 7 Co at 2.43 to 2.50 Å and 2 Sc at 3.19 Å", "Co2": "3 B (1 at 2.09 and 2 at 2.12 Å), 9 Co at 2.43 to 2.52 Å and 1 Sc at 3.01 Å [1 more B at 2.72 Å]", "B": "7 Co at 1.99 to 2.12 Å and 1 Sc at 2.96 Å [BCo₇Sc square antiprism]"}, "lowest_mixture_of_other_formulas": [{"formula": "Co", "share_of_atoms": 0.447}, {"formula": "CoB", "space_group": "Pnma", "share_of_atoms": 0.316, "formation_energy_eV_per_atom": -0.287, "structure_is_from": "the Materials Project"}, {"formula": "Sc2CoB6", "space_group": "Pbam", "share_of_atoms": 0.237, "formation_energy_eV_per_atom": -0.752, "structure_is_from": "OQMD"}], "energy_above_that_mixture_meV_per_atom": 66}, "structure": {"cell": {"a": 9.304, "c": 7.289}, "sites": [["Sc", "3a", 0, 0, 0], ["Co", "18g", 0.3685, 0, 0.5], ["Co", "18h", 0.0896, 0.9104, 0.3628], ["B", "18h", 0.151, 0.849, 0.6161]], "relaxed_in": "r²SCAN", "before_relaxation": {"source": "a calculated one from the Alexandria database", "space_group": "R-3m", "cell": {"a": 9.346, "c": 7.341}, "sites": [["Sc", "3a", 0, 0, 0], ["Co", "18g", 0.3687, 0, 0.5], ["Co", "18h", 0.0892, 0.9108, 0.3632], ["B", "18h", 0.1497, 0.8503, 0.6158]]}}, "notes_on_the_results": {"notes": ["The relaxed crystal is itself among the listed phases, one built by analogy with a form of YCo₁₂B₆.", "The magnetic order is undecided, since the lowest states are too close to rank with confidence."]}, "run_times": {"relaxation_and_ground_state": ["The learned potential PET-OMat, first guess at the structure, which DFT may not use (19 atoms): 11 s on 4 vCPUs (AMD EPYC).", "r²SCAN single point, 2 runs (19 atoms): 24 s (7×7×7 k-mesh, light settings) and 45 s (4×4×4 k-mesh, spin-polarised) on 4 vCPUs (Intel Xeon).", "r²SCAN single point, 15 runs (spin-polarised): from 10 s (19 atoms, 350 k-points, light settings) to 5.2 min (76 atoms, 128 k-points, light settings) on 16 vCPUs, summing to 23 min.", "r²SCAN relaxation, 4 runs (spin-polarised): from 42 s (19 atoms, 208 k-points, 5 steps) to 4.8 min (76 atoms, 60 k-points, 5 steps) on 16 vCPUs (Intel Xeon), summing to 8.6 min.", "r²SCAN single point (19 atoms, 7×7×7 k-mesh, spin-polarised, light settings): 1.7 min on 16 vCPUs (Intel Xeon).", "r²SCAN single point (19 atoms, 7×7×7 k-mesh, spin-polarised, light settings): 4.6 min on 32 vCPUs (Intel Xeon).", "r²SCAN single point, with its SCF unconverged (19 atoms, 7×7×7 k-mesh, spin-polarised, light settings): 11 min on 16 vCPUs (Intel Xeon).", "r²SCAN single point with band energies (19 atoms, 1,024 k-points, bands at 164 k-points, spin-polarised): 64 s on 16 vCPUs (AMD EPYC).", "Together these used 15 vCPU-hours."]}}